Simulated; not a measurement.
{"formula": "AgInO2", "space_group": "R-3m", "property": "an insulator's quasiparticle gap, with spin–orbit coupling", "method": {"name": "G₀W₀ with spin–orbit coupling, starting from the crystal as relaxed in r²SCAN", "program": "dft", "run_in": "G₀W₀ with spin–orbit coupling", "as_run": ["G₀W₀ from r²SCAN, by the DFT code, on the structure that r²SCAN relaxed in the DFT code, with the screening's full dependence on frequency and without phonons. Each band edge is then moved as spin–orbit coupling moves it in r²SCAN."], "by_quantity": ["band gap, least direct gap: G₀W₀ from r²SCAN, plus r²SCAN's shift by spin–orbit coupling"], "in_general": "One step of many-body perturbation theory corrects the band edges, usually r²SCAN's. With elements beyond Ni, each then moves as spin–orbit coupling moves it in r²SCAN. Excitons and phonons are left out. On 23 heavy-atom crystals it missed measured gaps by 0.2 eV on average and 0.9 at worst, mostly too wide. Beyond those, CsF's was 0.8 too narrow. Those tests extrapolated the basis, where this calculation takes the DFT code's correction for it, and their errors needn't hold where compact d or f levels form a band edge. The DFT code calculates the quasiparticle levels, and r²SCAN's with and without the coupling. Our own scripts extrapolate the first in k-points, apply the DFT code's correction for the incomplete basis, interpolate them onto the crystal's denser bands, and add the coupling's effect.", "caveats": ["No parameter was fitted to measurement, but r²SCAN is G₀W₀'s usual start here because it came nearest to measured gaps in tests, which may have included this crystal."]}, "notes": ["G₀W₀ from r²SCAN, by the DFT code, on the structure that r²SCAN relaxed in the DFT code, with the screening's full dependence on frequency and without phonons. Each band edge is then moved as spin–orbit coupling moves it in r²SCAN."], "caution": "Some of these results are doubtful; see the notes after them.", "values": {"band_gap_by_G₀W₀_plus_r²SCAN's_shift_by_spin–orbit_coupling_in_eV": 1.98, "least_direct_gap_by_G₀W₀_plus_r²SCAN's_shift_by_spin–orbit_coupling_in_eV": 2.72, "excess_of_the_least_direct_gap_over_the_band_gap_by_G₀W₀_plus_r²SCAN's_shift_by_spin–orbit_coupling_in_eV": 0.74}, "structure": {"cell": {"a": 3.284, "c": 18.951}, "sites": [["Ag", "3a", 0, 0, 0], ["In", "3b", 0, 0, 0.5], ["O", "6c", 0, 0, 0.11]], "relaxed_in": "r²SCAN", "starting_structure": "a measured one from the Crystallography Open Database"}, "notes_on_the_results": {"notes": ["Band gap in G₀W₀, with spin–orbit coupling: 1.98 eV, indirect, from a point near k = (0.21, 0.4, 1) to Γ. The least direct gap is 2.72 eV, at Γ. Here k is in the reciprocal axes of the conventional cell. Without the coupling the band gap is 1.99 eV. The steps and the error that follow are of that gap.", "In r²SCAN, G₀W₀'s two edge states lie 0.73 eV apart. With bare exact exchange in place of r²SCAN's exchange and correlation they would lie 8.3 eV apart, so screening takes back 6.3 eV. The quasiparticles' weights Z are 0.76 at the top and 0.81 at the bottom.", "Convergence: 400 k-points, with the screening and the empty bands cut off at 100 eV, give an unconverged 1.61 eV between the final edge states. Extrapolating the mesh, from 196 and 400 points, changes that by −0.01 eV. The DFT code's own correction for the incomplete basis, taken from two further runs on that finer mesh, one without it and one with it and with the program's own choice of bands and screening cutoff, changes those states' separation by +0.38 eV. An edge lies between the mesh's points, where the correction is interpolated. The numerical error is about ±0.25 eV, mostly from the basis. That error's share from the basis isn't measured for this crystal, but is taken as 40% of the correction, and at least 0.25 eV.", "G₀W₀ more than doubles r²SCAN's gap, so it depends more than usual on that start. In our tests on 14 such crystals (with an extrapolated basis), a start from HSE06 gave 0.1 to 1.3 eV more, with a median of 0.45. The compact d levels of Ag converge very slowly with the basis in GW, so where they form a band edge, the gap rests on the DFT code's correction for that basis, and may be off by a few tenths of an eV."], "on_the_method": {"caveats": ["The compact d levels of Ag converge very slowly with the basis in GW, so where they form a band edge, the gap rests on the DFT code's correction for that basis, and may be off by a few tenths of an eV.", "An edge lies between the mesh's points, where the correction is interpolated. The numerical error is about ±0.25 eV, mostly from the basis. That error's share from the basis isn't measured for this crystal, but is taken as 40% of the correction, and at least 0.25 eV.", "G₀W₀ more than doubles r²SCAN's gap, so it depends more than usual on that start. In our tests on 14 such crystals (with an extrapolated basis), a start from HSE06 gave 0.1 to 1.3 eV more, with a median of 0.45."], "uncertainty_of_the_calculation": {"band gap": "0.25 eV"}}}, "run_times": {"this_calculation": ["G₀W₀@r²SCAN quasiparticle energies with their ground state (4 atoms, 196 k-points, 156 bands, 100 eV screening cutoff): 9 s on 4 vCPUs (AMD EPYC).", "G₀W₀@r²SCAN quasiparticle energies with their ground state (4 atoms, 400 k-points, 156 bands, 100 eV screening cutoff): 18 s on 16 vCPUs (AMD EPYC).", "G₀W₀@r²SCAN quasiparticle energies without the basis correction, with their ground state (4 atoms, 400 k-points, 156 bands, 100 eV screening cutoff): 47 s on 4 vCPUs (Intel Xeon).", "G₀W₀@r²SCAN quasiparticle energies with the basis correction, with their ground state (4 atoms, 400 k-points, 113 bands, 100 eV screening cutoff): 2.2 min on 4 vCPUs (Intel Xeon).", "r²SCAN single point with band energies, 2 runs (4 atoms, 400 k-points): 4 s (bands at 69 k-points) and 4 s (bands at 2 k-points) on 4 vCPUs (AMD EPYC).", "r²SCAN+SOC single point with band energies (4 atoms, 256 k-points, with a search for the band edges over many further k-points): 6 s on 4 vCPUs (AMD EPYC).", "Together these used 18 vCPU-minutes."]}}